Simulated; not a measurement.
{"formula": "Tl2ZnI4", "space_group": "P2_1", "property": "piezoelectric response", "method": {"name": "r²SCAN+rVV10, from the Berry phases and stresses of strained cells, the Born charges and the vibrations at Γ, at 0 K, with the response to a field in r²SCAN", "program": "dft", "known_error": "In our tests of r²SCAN on three crystals like wurtzite, d₃₃ was 2 to 20% from the measured one, and a soft crystal's coefficients, or those whose electrons' and atoms' parts largely cancel, can be much further off."}, "notes": ["The coefficients are the independent ones of one domain, in Voigt's notation, with x along a and y in the plane of a and b. e is for a held strain, and d for a free crystal. Both change sign in the inverted crystal.", "The values leave out spin–orbit coupling.", "The remaining notes are on the crystal's structure and ground state.", "Without spin–orbit coupling, the gap in r²SCAN+rVV10 of a halide of Tl or Pb is typically about 10% too narrow.", "With spin–orbit coupling a gap in r²SCAN+rVV10 is usually too narrow, so it needn't be nearer the real one than the gap without."], "caution": "Some of these results are doubtful; see the notes after them.", "structure": {"cell": {"a": 7.706, "b": 8.009, "c": 9.214, "beta": 107.61}, "sites": [["Tl", "2a", 0.2321, 0, 0.0566], ["Tl", "2a", 0.2506, 0.9899, 0.5647], ["Zn", "2a", 0.2159, 0.5452, 0.8005], ["I", "2a", 0.0243, 0.2712, 0.7487], ["I", "2a", 0.0345, 0.2799, 0.2679], ["I", "2a", 0.4044, 0.576, 0.0864], ["I", "2a", 0.4123, 0.5689, 0.615]], "relaxed_in": "r²SCAN+rVV10", "starting_structure": "a measured one from the Crystallography Open Database"}, "values": {"largest_longitudinal_e_C_per_m2": 0.31, "largest_longitudinal_d_pC_per_N": 15.9, "largest_shear_d_pC_per_N": 16.2, "size_of_hydrostatic_d_pC_per_N": 8.7, "largest_longitudinal_g_mV_m_per_N": 134, "largest_thickness_coupling_k2_percent": 3.4, "largest_shear_thickness_coupling_k2_percent": null, "largest_clamped_film_e31f_C_per_m2": 0.13, "largest_harvesting_figure_GPa": 0.16, "e_C_per_m2": {"e14": 0.02, "e16": 0.03, "e21": -0.05, "e22": -0.31, "e23": -0.02, "e25": 0.02, "e34": -0.02, "e36": 0.01}, "d_pC_per_N": null, "elastic_constants_GPa": {"C11": 24.6, "C12": 10.3, "C13": 12.4, "C22": 24.5, "C23": 10.6, "C33": 23.6, "C44": 7.2, "C55": 9.4, "C66": 4.8, "C15": -5.2, "C25": 0.2, "C35": 6.3, "C46": -0.6}}, "ground_state": {"method": "r²SCAN+rVV10", "program": "dft", "energy_above_hull_meV_per_atom": 1, "magnetic_order": "none"}, "notes_on_the_results": {"notes": ["Strain coefficients, for a free crystal, as calculated but too unsure to count: d₁₄ = 3.8, d₁₆ = 7.4, d₂₁ = 2.1, d₂₂ = −15.9, d₂₃ = 5.1, d₂₅ = 0.1, d₃₄ = −2.4 and d₃₆ = 2.5 pC/N.", "The longitudinal e is largest in size along b, at −0.31 C/m². Of that, +0.17 comes from the electrons with the atoms held, and −0.48 from the atoms' shifts, to which the vibration at 28 cm⁻¹ (51% Tl and 47% I, by kinetic energy) gives −0.25.", "A plate's most nearly longitudinal thickness vibration has a coupling k² of up to 3.4%, with the plate's normal along b. Along it, the static permittivity with the cell held is 12.8, and the stiffness against stretching is 25 GPa. A shear thickness vibration's k² is too unsure to count as a result, since a small error in the forces would change it by more than a quarter.", "In a film that its substrate holds in the plane, the transverse coefficient e₃₁,f, which is the charge on its faces for a stretch in the plane, is up to 0.13 C/m² in size, with the film's normal along (x, y, z) = (0.85, 0.46, 0.27). With that normal, e₃₁,f is −0.13 C/m² for a stretch along (x, y, z) = (−0.44, 0.89, −0.15), against −0.02 for one across that. Of the −0.13, +0.08 comes from the electrons with the atoms held, and −0.21 from the atoms' shifts, to which the vibration at 31 cm⁻¹ (50% I and 40% Tl, by kinetic energy) gives −0.12. The harvesting figure e₃₁,f²/ε is up to 0.16 GPa, with the normal along (x, y, z) = (0.86, 0.46, 0.25), where the film's relative permittivity is 11.5.", "The strain coefficients d are too unsure to count one by one, since together they would change by more than a quarter with C₁₁, C₂₂, … C₆₆ each 1 GPa stiffer and the vibrations stiffer by their likely error. Most of that change comes from the vibrations, the lowest of which is at 23 cm⁻¹. The largest longitudinal d is less sensitive, and is 15.9 pC/N in size, with the field along b. A plate's largest voltage coefficient g is less sensitive, and is 134 mV m/N in size, with the field along b. The largest shear coefficient is less sensitive, and is 16.2 pC/N in size, with the field along (x, y, z) = (0.33, 0.83, 0.44). The hydrostatic coefficient, which is the polarisation that an equal pressure on all sides gives, is less sensitive, and is 8.7 pC/N in size. The least principal strain coefficient for a field along the polar axis is too unsure to count as a result, since a small error in the forces would change it by more than a quarter.", "Those oversensitive figures came out as follows: the shear k² 1.6% and the least principal strain coefficient −5.1 pC/N."]}, "run_times": {"this_property": ["r²SCAN+rVV10 finite-difference Γ-point phonons with their ground state (14 atoms, 3×3×3 k-mesh): 3.5 min on 16 vCPUs (AMD EPYC).", "r²SCAN DFPT permittivity and Born charges with their ground state (14 atoms, 3×3×3 k-mesh, further k-points of its own for the field's response): 42 s on 16 vCPUs (AMD EPYC).", "r²SCAN+rVV10 single point with Berry-phase polarisation, 5 runs (14 atoms, 36 k-points): 35 to 37 s each on 4 vCPUs (AMD EPYC), summing to 3.0 min.", "r²SCAN+rVV10 single point with Berry-phase polarisation, 4 runs (14 atoms, 36 k-points): 16 to 18 s each on 16 vCPUs (AMD EPYC), summing to 68 s.", "Together these used 97 vCPU-minutes."]}}